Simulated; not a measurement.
{"material": "amorphous Sb₂₁Ge₁₆Se₄₀S₂₃", "nominal_atomic_percent": {"Ge": 16.0, "S": 23.0, "Sb": 21.0, "Se": 40.0}, "how_its_cells_were_made": "A learned potential (a NEP) cooled 6 melts of about 100 atoms (starting temperature 1200 K) at 0.7 K/ps, under 0.3 GPa, and another, PET-MAD, annealed them. VASP, in r²SCAN+rVV10 without spin, then relaxed each glass's atoms and volume at 0 K. The melts were cooled under a load, which was chosen to bring six trial glasses near their measured densities. So fast a quench leaves more disorder than a real glass has, and the composition may really crystallise or unmix.", "cell": "Number 2 of 6. One cell's values scatter about the glass's.", "atoms_in_the_cell": {"Ge": 16, "S": 24, "Sb": 22, "Se": 41}, "structure": {"method": "A learned potential's quench, last relaxed in r²SCAN+rVV10 by our DFT code.", "cubic_cell_side_angstrom": 14.397, "positions_angstrom": {"Ge": [[5.65, 13.69, 1.09], [2.34, 6.79, 11.28], [7.17, 4.56, 0.47], [9.07, 8.07, 10.8], [1.72, 10.09, 12.31], [13.95, 5.69, 6.56], [3.95, 7.94, 4.31], [11.7, 6.58, 9.34], [5.94, 9.29, 6.47], [13.22, 9.86, 4.56], [5.67, 3.51, 7.1], [2.12, 5.21, 8.09], [11.57, 9.66, 10.87], [10.34, 5.75, 1.97], [8.51, 12.9, 13.42], [0.7, 6.64, 3.41]], "S": [[12.1, 11.08, 3.02], [7.06, 12.97, 2.64], [4.6, 13.47, 10.49], [1.33, 12.73, 3.05], [11.6, 3.92, 2.04], [1.03, 10.84, 14.36], [3.58, 8.72, 2.23], [8.14, 0.76, 6.35], [1.28, 10.92, 10.31], [12.28, 5.29, 11.05], [0.84, 3.87, 6.85], [11.91, 5.41, 7.46], [11.75, 8.64, 5.64], [9.54, 10.12, 10.02], [4.22, 12.06, 0.72], [7.05, 0.12, 13.94], [9.44, 6.61, 9.2], [13.35, 5.71, 4.42], [10.01, 14.03, 12.24], [8.03, 13.56, 9.46], [13.27, 13.64, 8.73], [3.89, 6.2, 12.82], [7.67, 4.38, 6.74], [12.79, 8.56, 9.33]], "Sb": [[10.2, 2.16, 0.94], [1.14, 13.7, 7.75], [12.26, 11.67, 7.55], [3.2, 1.05, 10.97], [3.72, 10.44, 9.74], [5.87, 14.21, 8.48], [12.52, 3.09, 9.98], [1.91, 0.61, 3.95], [12.54, 13.58, 3.29], [10.33, 0.44, 7.54], [5.84, 0.85, 4.19], [12.57, 11.06, 14.29], [2.07, 3.74, 1.65], [0.24, 1.45, 13.55], [5.39, 7.93, 0.78], [1.88, 13.13, 0.67], [9.98, 8.58, 3.82], [5.69, 5.66, 11.23], [8.67, 9.53, 14.29], [5.46, 11.4, 3.78], [8.96, 2.8, 5.21], [8.37, 1.06, 11.03]], "Se": [[7.87, 2.83, 1.92], [7.24, 9.25, 2.08], [11.35, 2.38, 6.14], [4.36, 13.39, 5.2], [0.68, 7.95, 12.53], [2.69, 5.94, 4.5], [11.48, 7.84, 1.8], [10.17, 0.4, 2.87], [2.07, 3.28, 13.46], [0.06, 0.55, 5.76], [4.33, 2.66, 5.36], [12.44, 2.18, 12.38], [3.58, 9.73, 5.87], [12.63, 11.57, 11.71], [9.88, 2.67, 9.58], [1.18, 14.08, 11.87], [10.91, 12.88, 5.67], [6.14, 7.42, 4.95], [2.04, 1.53, 8.71], [0.21, 2.12, 2.57], [3.6, 7.81, 9.56], [6.4, 9.04, 8.68], [1.67, 4.67, 10.37], [10.9, 8.0, 12.41], [5.82, 2.33, 9.21], [6.98, 7.87, 11.93], [4.47, 5.49, 7.65], [0.64, 5.83, 1.2], [9.84, 11.79, 0.71], [7.23, 11.09, 12.71], [0.99, 7.26, 7.58], [5.5, 5.54, 1.83], [13.02, 13.51, 0.49], [9.05, 5.89, 14.37], [4.06, 10.27, 12.32], [9.24, 6.06, 4.02], [0.59, 9.01, 3.23], [0.0, 11.0, 6.25], [6.56, 3.7, 12.75], [7.28, 11.05, 5.6], [4.49, 1.21, 1.89]]}}, "density": {"method": "The volume that VASP's r²SCAN+rVV10 gave after the learned potential's quench.", "known_error": "It was about 4% under the measured density in 32 chalcogenide glasses and films.", "g_per_cm3": 4.37}, "thermal_conductivity": {"method": "Calculated by the harmonic theory of Allen and Feldman, in r²SCAN+rVV10 without spin, by our plane-wave PAW DFT code. That relaxed the cell's atoms again at its volume, to 0.003 eV/Å, and found its force constants by perturbation theory, at 300 eV and Γ. They were interpolated to 4×4×4 wavevectors, with the long-ranged forces of the Born charges. A mode's diffusivity sums its couplings to the others by the heat flux, and we gave that sum's delta function a Gaussian's standard deviation of 0.42 meV, which is four spacings of the lower half of the modes. The modes have Bose–Einstein statistics, and the structure is frozen at every temperature. Anharmonicity, the long free paths of sound waves, any electrons' heat and a film's interfaces are left out.", "known_error": "It usually reads low, and it failed its check on changes. For about 35 chalcogenide glasses and films at room temperature, it gave a median of about 0.75 of the measured value, and 0.6 to 1.15 for eight in ten. Most bulk selenides read about 0.7, as did Ge₂Sb₂Te₅, the best-measured film, while one laboratory's films and two Te-rich glasses mostly read high. It followed the changes among bulk Ge–Ga–Se glasses, but among like tellurides it did worse than assuming none. Other temperatures are unchecked, and many such glasses soften or crystallise below 600 K.", "at_300_k_w_per_m_k": 0.167, "along_x_y_and_z_at_300_k_w_per_m_k": [0.16, 0.161, 0.179], "by_temperature_w_per_m_k": {"100 K": 0.147, "150 K": 0.158, "200 K": 0.163, "250 K": 0.165, "300 K": 0.167, "400 K": 0.168, "500 K": 0.169, "600 K": 0.169}}, "dielectric_response": {"method": "Perturbation theory in r²SCAN+rVV10 by our DFT code, on one shifted k-point, with the ions' part from the harmonic modes at Γ. One soft mode can dominate that part in a cell.", "known_error": "These weren't checked against measurements, and defect levels in a quenched cell's gap can inflate them. In 99 chalcogenide cells the electronic constant was a median 6% above that of a method in VASP, and the static one 9%.", "electronic_dielectric_constant": 7.65, "static_dielectric_constant": 15.8, "mean_born_charges_e": {"Ge": 2.73, "S": -1.84, "Sb": 2.98, "Se": -1.59}}, "run_times": ["r²SCAN+rVV10 relaxation, perturbation theory with a field and Allen–Feldman sums in our DFT code (103 atoms): 1,026 s on 16 vCPUs (AMD EPYC)."]}